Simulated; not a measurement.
{"material": "Im-3m Cr(100) on C2/c CaGa₄O₇(100)", "family": "metals on semiconductors and insulators", "design": {"substrate": "CaGa4O7", "film": "Cr", "fit": 1}, "method": "One abrupt interface between two stoichiometric slabs in vacuum, at 0 K, with the film strained to the substrate. Indices are on the axes of each space group's standard setting. Each crystal was relaxed beforehand in r²SCAN+rVV10 in VASP. The learned potential PET-MAD ranked its faces and endings, and with D3 chose the arrangement, and but for magnetic metals and some other magnets set the film's thinning and inner displacements and each slab's far face, which DFT holds as they are. r²SCAN+rVV10 in our DFT code (PAW, 480 eV, dipole correction) relaxed up to 6 Å on each side of the interface, and the same atoms of each slab alone, for up to three pairs of endings. The values are those of the pair with the highest work of separation less the cost of its two cuts, which is the potential's less what the bare slabs gain in DFT. Band edges are those of the unstrained bulk crystals in HSE06, plus any spin–orbit shift from r²SCAN in VASP, lined up by the atoms' potentials in each slab's middle, and followed to the interface along any field there.", "check_against_measurements": {"summary": "The barriers were compared with published measurements on 249 pairs, whatever face was measured and with a pair's two barriers related by its measured gap, and were 0.45 eV off for electrons and 0.53 for holes (root mean square), with the largest misses on wide gaps. Their differences between two substrates under one metal beat predicting none, though for electrons only narrowly without the gaps of over 5 eV, but those between two metals on one substrate didn't: they were 0.44 eV off against 0.38, though 70% of those measured at 0.2 eV or more had the right sign. The works were compared with those of 62 pairs, mostly from liquid drops on ceramics or glass and then raised by 28% (the median by which the solid metals' calculated surface energies exceed their liquids' measured surface tensions), and were 0.76 J/m² too high on average, most of all on nitrides, SiC and diamond, and their differences were worse than predicting none (1.04 against 0.54 J/m²). The dipole is unchecked. Where two metals' barriers were calculated to differ by 0.65 eV or more, the measured difference was typically a third of that, so a ranking of metals is the calculation's, and may not hold in real contacts. The 25 electron barriers that were calculated at 0.6 eV or less, with 1.5 eV or more for holes, were 0.5 eV too low on average. About a fifth of the library was added after this comparison: most of its magnets, ordered alloys and semimetals, every crystal of over 24 atoms, and those with Pr, Nd or a noble gas. Eleven electron barriers with those metals, seven of them Cr's, were then 0.77 eV off, or 0.43 without Cr on BN, which was 2.2 eV too low. Three more were stopped unfinished.", "properties": {"electron barrier": {"bar": "missed, with an error in a change of substrate of 0.63 eV, against a bar of 0.40 and 1.31 for predicting no change", "least_change_taken_as_resolved": "0.65 eV"}, "hole barrier": {"bar": "missed, with an error in a change of substrate of 0.80 eV, against a bar of 0.40 and 1.71 for predicting no change", "least_change_taken_as_resolved": "0.8 eV"}}, "failed": {"a barrier's change between two metals on one substrate": "an error of 0.44 eV, against a bar of 0.40 and 0.38 for predicting no change", "work of separation": "an error in a change of 1.04 J/m², against a bar of 0.45 and 0.54 for predicting no change"}}, "known_limit": "Against measurements of liquid metals on crystals with a gap, this method's works of separation did worse than predicting no change. They are those of ideal, clean faces, and can be many times the measured ones, above all on diamond, SiC and nitrides.", "warnings": ["r²SCAN makes chromium's moments several times too large, and its real order is a spin-density wave, so these values needn't be real chromium's.", "Chromium's calculated lattice constant is 2.3% over the measured one, so the strains aren't real chromium's.", "Nothing tests how far the two crystals would react in time, or whether this interface could be grown. Other faces, endings or oxygen contents can give very different values."], "caution": "Some of these results are doubtful; see the notes after them.", "substrate": {"formula": "CaGa4O7", "space_group": "C2/c", "lattice_lengths_A": [13.099, 9.117, 5.619], "face": "(100)", "cells_in_the_ending": 1, "outer_planes_before_relaxing": "O₂, Ga₂ at 0.4 Å, Ga₂O₄ at 1.0 Å, Ca₂O₂ at 2.4 Å", "on_the_relaxed_bare_face": "each element's outermost atom lies at a depth of 0.0 Å for O, 0.7 Å for Ga and 2.3 Å for Ca", "hse06_gap_eV": 4.48, "r2scan_rvv10_gap_without_spin_orbit_coupling_eV": 3.27, "spin_orbit_coupling_included": true, "bare_ionisation_energy_eV": 8.28, "bare_electron_affinity_eV": 3.8}, "film": {"formula": "Cr", "space_group": "Im-3m", "lattice_lengths_A": [2.951, 2.951, 2.951], "face": "(100)", "cells_in_the_ending": 1, "outer_planes_before_relaxing": "Cr, Cr at 1.5 Å, Cr at 3.0 Å", "space_group_note": "The group is that without the spins. The cell was relaxed in a magnetic order of lower symmetry.", "note": "The lattice lengths are the unstrained crystal's, and the bare levels the strained film's.", "bare_work_function_eV": 3.83}, "fit": "6 cells of Cr(100) on 1 of CaGa₄O₇(100), with [010] along [001], in 51.2 Å² and 120 atoms; the film is strained by +3.0% and −4.8% in the plane and +1.0% along its normal", "values": {"electron_barrier_eV": 0.54, "hole_barrier_eV": 3.94, "work_of_separation_J_per_m2": 2.49, "shortest_distance_across_A": 1.92, "interface_dipole_eV": -0.51}, "standard_errors": {}, "definitions": {"electron_barrier_eV": "The substrate's conduction edge less the Fermi level.", "hole_barrier_eV": "The Fermi level less the substrate's valence edge.", "work_of_separation_J_per_m2": "The energy to part the interface into two relaxed slabs, with the film still strained.", "shortest_distance_across_A": "The shortest distance between an atom of the substrate and one of the film.", "interface_dipole_eV": "How far joining raises the film's levels against the substrate's, from where a common vacuum level puts them."}, "search": ["the learned potential PET-MAD, with D3's dispersion, relaxed 30 placings of 3 pairs of endings, and has a work of separation of 2.84 J/m² for this one", "CaGa₄O₇ ends, before relaxing and in one cell of its face, in O₂, Ga₂ at 0.4 Å, Ga₂O₄ at 1.0 Å, Ca₂O₂ at 2.4 Å", "Cr ends, before relaxing and in one cell of its face, in Cr, Cr at 1.5 Å, Cr at 3.0 Å", "the potential has no spin, and was given V in place of Cr", "in the search, magnetic Cr kept its bulk's structure throughout"], "other_endings": ["in the same DFT with CaGa₄O₇ ending in CaO, Ga₂O₄ at 1.5 Å, Ga₂ at 2.0 Å, O₂ at 2.4 Å (the cut goes through a plane of Ca₂O₂, and leaves it partly filled, with CaO), which ranks 0.38 J/m² behind: electron barrier 0.12 eV, hole barrier 4.36 eV, dipole +0.87 eV and work of separation 1.96 J/m², with a bare ionisation energy of 7.33 eV for CaGa₄O₇ and Cr–O nearest across (its joined cell's furthest atom, of Ca, moved 2.08 Å; less sure, for charge in r²SCAN's own bands and a rearranged joined cell)"], "bonding": "shortest distance across 1.92 Å (Cr–O, the film's atom first); contacts within 1.17 times their covalent radii and 0.7 Å of both atoms' shortest: Cr–O 9.8 per nm² at 1.92–2.13 Å, Cr–Ga 13.7 per nm² at 2.47–3.04 Å", "magnetism": ["bulk Cr is antiferromagnetic, with 2.7 µB on Cr, which came lowest from 3 collinear starts in VASP's r²SCAN before it was relaxed, by 293 meV for each magnetic atom; longer and non-collinear orders weren't tried, and the real crystal's may differ", "in our DFT code's spheres, which differ from VASP's, its magnetic atoms nearest the interface have 2.4 to 2.8 µB on Cr, against 3.3 µB on Cr at the bare face; inside the slab they have 2.5 µB on Cr", "Cr's cells are counted as magnetic ones, and its slab's moments needn't cancel", "with spins started as in the bulk, the joined cell has −1.7 µB, and its parts 0.0"], "moments_of_the_structures_atoms_bohr_magnetons": [0.0, 0.0, 0.0, 0.0, -0.0, 0.0, 0.0, 0.0, 0.0, 0.0, 0.0, -0.0, -0.0, -0.0, 0.0, 0.0, 0.0, 0.0, -0.0, -0.0, -0.0, -0.0, 0.0, 0.0, -0.0, -0.0, -0.0, -0.0, -0.0, -0.0, -0.0, -0.0, -0.0, -0.0, -0.0, -0.0, -0.0, -0.0, 0.0, -0.0, -0.0, -0.0, -0.0, -0.0, 0.0, 0.0, 0.0, 0.0, 0.0, 0.0, -0.0, -0.0, 0.0, 0.0, 0.0, -0.0, 0.0, 0.0, 0.0, 0.0, 0.0, 0.0, 0.02, 0.0, 0.04, 0.01, 0.0, 0.0, 0.0, -0.02, -0.0, 0.02, -3.27, 2.64, -2.46, 2.46, -2.44, 2.47, -2.39, 2.67, -3.27, 2.64, -2.46, 2.46, -2.45, 2.38, -2.49, 2.38, -3.27, 2.64, -2.47, 2.46, -2.45, 2.43, -2.59, 2.75, -3.27, 2.64, -2.46, 2.48, -2.43, 2.51, -2.42, 2.71, -3.27, 2.64, -2.46, 2.46, -2.45, 2.38, -2.52, 2.65, -3.27, 2.64, -2.44, 2.47, -2.38, 2.46, -2.42, 2.78], "structure": {"cell_A": [[5.619, 0.0, 0.0], [0.0, 9.117, 0.0], [0.0, 0.0, 43.2]], "symbols": "O O Ga Ga Ga Ga O O O O Ca Ca O O O O O O Ga Ga Ga Ga O O O O Ga Ga Ga Ga O O O O Ca Ca O O O O O O Ga Ga Ga Ga O O O O Ga Ga Ga Ga O O O O Ca Ca O O O O O O Ga Ga Ga Ga O O Cr Cr Cr Cr Cr Cr Cr Cr Cr Cr Cr Cr Cr Cr Cr Cr Cr Cr Cr Cr Cr Cr Cr Cr Cr Cr Cr Cr Cr Cr Cr Cr Cr Cr Cr Cr Cr Cr Cr Cr Cr Cr Cr Cr Cr Cr Cr Cr", "substrate_atoms": 72, "positions_from_the_learned_potential_A": [[2.09, 5.29, 6.82], [4.9, 3.83, 6.82], [0.72, 8.23, 7.52], [3.53, 0.88, 7.52], [0.45, 5.01, 7.49], [3.26, 4.1, 7.49], [2.48, 8.51, 7.64], [5.29, 0.6, 7.64], [5.39, 6.77, 7.69], [2.58, 2.34, 7.7], [0.81, 2.08, 9.16], [3.62, 7.04, 9.16], [0.5, 4.29, 9.25], [3.31, 4.82, 9.25], [4.61, 2.23, 10.53], [1.8, 6.89, 10.53], [2.04, 0.62, 10.54], [4.85, 8.5, 10.54], [4.15, 3.98, 10.63], [1.34, 5.13, 10.63], [3.77, 0.75, 11.16], [0.96, 8.36, 11.16], [2.46, 3.98, 11.58], [5.26, 5.14, 11.58], [3.73, 0.58, 13.04], [0.93, 8.54, 13.04], [2.35, 3.78, 13.45], [5.16, 5.34, 13.45], [2.08, 0.57, 13.94], [4.89, 8.54, 13.94], [4.07, 3.96, 14.03], [1.26, 5.16, 14.03], [1.49, 2.28, 14.03], [4.3, 6.84, 14.03], [2.53, 6.43, 15.47], [5.34, 2.69, 15.47], [2.53, 8.78, 15.47], [5.34, 0.34, 15.47], [0.76, 6.84, 16.91], [3.57, 2.28, 16.91], [3.8, 5.16, 16.92], [0.99, 3.96, 16.92], [0.17, 8.54, 17.0], [2.98, 0.57, 17.0], [5.53, 5.34, 17.5], [2.72, 3.78, 17.5], [4.14, 8.54, 17.91], [1.33, 0.58, 17.91], [5.42, 5.12, 19.4], [2.62, 3.97, 19.38], [4.01, 8.29, 19.75], [1.19, 0.82, 19.73], [3.79, 5.1, 20.29], [0.99, 3.96, 20.24], [0.06, 8.64, 20.39], [2.86, 0.49, 20.44], [3.16, 6.79, 20.36], [0.32, 2.3, 20.34], [4.4, 1.58, 21.9], [1.66, 7.76, 21.82], [4.03, 4.14, 21.9], [1.25, 4.69, 21.92], [2.92, 2.53, 23.97], [5.44, 6.87, 22.74], [0.51, 0.48, 23.1], [3.29, 8.94, 23.2], [2.37, 4.18, 23.3], [5.2, 5.11, 23.05], [2.01, 0.83, 24.17], [4.9, 8.21, 23.88], [0.68, 4.37, 24.43], [3.5, 5.38, 24.14], [4.84, 7.24, 36.38], [3.43, 8.76, 34.89], [4.84, 7.24, 33.4], [3.43, 8.76, 31.91], [4.84, 7.24, 30.42], [3.43, 8.76, 28.93], [4.84, 7.24, 27.44], [3.43, 8.76, 25.95], [4.84, 4.2, 36.38], [3.43, 5.72, 34.89], [4.84, 4.2, 33.4], [3.43, 5.72, 31.91], [4.84, 4.2, 30.42], [3.43, 5.72, 28.93], [4.84, 4.2, 27.44], [3.43, 5.72, 25.95], [4.84, 1.16, 36.38], [3.43, 2.68, 34.89], [4.84, 1.16, 33.4], [3.43, 2.68, 31.91], [4.84, 1.16, 30.42], [3.43, 2.68, 28.93], [4.84, 1.16, 27.44], [3.43, 2.68, 25.95], [2.03, 7.24, 36.38], [0.62, 8.76, 34.89], [2.03, 7.24, 33.4], [0.62, 8.76, 31.91], [2.03, 7.24, 30.42], [0.62, 8.76, 28.93], [2.03, 7.24, 27.44], [0.62, 8.76, 25.95], [2.03, 4.2, 36.38], [0.62, 5.72, 34.89], [2.03, 4.2, 33.4], [0.62, 5.72, 31.91], [2.03, 4.2, 30.42], [0.62, 5.72, 28.93], [2.03, 4.2, 27.44], [0.62, 5.72, 25.95], [2.03, 1.16, 36.38], [0.62, 2.68, 34.89], [2.03, 1.16, 33.4], [0.62, 2.68, 31.91], [2.03, 1.16, 30.42], [0.62, 2.68, 28.93], [2.03, 1.16, 27.44], [0.62, 2.68, 25.95]], "relaxed_positions_A": [[2.09, 5.29, 6.82], [4.9, 3.83, 6.82], [0.72, 8.23, 7.52], [3.53, 0.88, 7.52], [0.45, 5.01, 7.49], [3.26, 4.1, 7.49], [2.48, 8.51, 7.64], [5.29, 0.6, 7.64], [5.39, 6.77, 7.69], [2.58, 2.34, 7.7], [0.81, 2.08, 9.16], [3.62, 7.04, 9.16], [0.5, 4.29, 9.25], [3.31, 4.82, 9.25], [4.61, 2.23, 10.53], [1.8, 6.89, 10.53], [2.04, 0.62, 10.54], [4.85, 8.5, 10.54], [4.15, 3.98, 10.63], [1.34, 5.13, 10.63], [3.77, 0.75, 11.16], [0.96, 8.36, 11.16], [2.46, 3.98, 11.58], [5.26, 5.14, 11.58], [3.73, 0.58, 13.04], [0.93, 8.54, 13.04], [2.35, 3.78, 13.45], [5.16, 5.34, 13.45], [2.08, 0.57, 13.94], [4.89, 8.54, 13.94], [4.07, 3.96, 14.03], [1.26, 5.16, 14.03], [1.49, 2.28, 14.03], [4.3, 6.84, 14.03], [2.53, 6.43, 15.47], [5.34, 2.69, 15.47], [2.53, 8.78, 15.47], [5.34, 0.34, 15.47], [0.76, 6.84, 16.91], [3.57, 2.28, 16.91], [3.8, 5.16, 16.92], [0.99, 3.96, 16.92], [0.17, 8.54, 17.0], [2.98, 0.57, 17.0], [5.53, 5.34, 17.5], [2.72, 3.78, 17.5], [4.14, 8.54, 17.91], [1.33, 0.58, 17.91], [5.39, 5.05, 19.35], [2.59, 3.93, 19.36], [4.06, 8.25, 19.77], [1.23, 0.74, 19.78], [3.76, 5.07, 20.25], [0.95, 3.92, 20.24], [0.18, 8.44, 20.25], [2.91, 0.42, 20.51], [3.16, 6.76, 20.31], [0.35, 2.23, 20.35], [4.3, 1.72, 21.9], [1.67, 7.61, 21.87], [4.08, 4.1, 21.79], [1.26, 4.78, 21.83], [2.81, 2.43, 23.74], [5.32, 6.89, 22.67], [0.39, 0.53, 22.89], [3.05, 8.69, 23.67], [2.2, 4.12, 23.26], [5.01, 5.15, 23.03], [1.69, 0.87, 24.2], [4.96, 8.27, 23.85], [0.51, 4.25, 24.28], [3.35, 5.35, 24.03], [4.66, 7.09, 36.28], [3.25, 8.61, 34.79], [4.66, 7.09, 33.3], [3.25, 8.61, 31.81], [4.66, 7.09, 30.34], [3.25, 8.61, 28.81], [4.65, 7.05, 27.4], [3.25, 8.51, 25.78], [4.66, 4.05, 36.28], [3.25, 5.57, 34.79], [4.66, 4.05, 33.3], [3.25, 5.57, 31.81], [4.66, 4.04, 30.34], [3.25, 5.57, 28.88], [4.64, 4.06, 27.42], [3.28, 5.54, 25.93], [4.66, 1.01, 36.28], [3.25, 2.53, 34.79], [4.66, 1.01, 33.3], [3.25, 2.53, 31.81], [4.66, 1.01, 30.32], [3.25, 2.51, 28.83], [4.64, 1.02, 27.32], [3.24, 2.56, 25.8], [1.85, 7.09, 36.28], [0.45, 8.61, 34.79], [1.85, 7.09, 33.3], [0.45, 8.61, 31.81], [1.85, 7.09, 30.33], [0.45, 8.61, 28.87], [1.85, 7.06, 27.38], [0.4, 8.53, 26.07], [1.85, 4.05, 36.28], [0.45, 5.57, 34.79], [1.85, 4.05, 33.3], [0.45, 5.57, 31.81], [1.85, 4.04, 30.34], [0.45, 5.58, 28.87], [1.86, 4.05, 27.4], [0.47, 5.48, 25.93], [1.85, 1.01, 36.28], [0.45, 2.53, 34.79], [1.85, 1.01, 33.3], [0.45, 2.53, 31.81], [1.85, 1.01, 30.3], [0.44, 2.52, 28.83], [1.83, 1.02, 27.23], [0.4, 2.79, 25.81]], "largest_force_eV_per_A": 0.041}, "notes_on_the_results": {"warnings": ["The slab of CaGa₄O₇ carries a field, by which its levels are put 0.30 eV lower at the interface than in its middle. The values are less sure for that."]}, "run_times": ["structure search with the learned potential PET-MAD and D3 (120 atoms): 427 s on 16 vCPUs (AMD EPYC).", "r²SCAN+rVV10 potentials and edges of a bulk crystal in our DFT code (24 atoms): 10 s on 16 vCPUs (AMD EPYC).", "HSE06 band edges of a bulk crystal in our DFT code (24 atoms): 11 s on 60 vCPUs (AMD EPYC).", "r²SCAN+rVV10 relaxation of a slab in our DFT code, 7 runs (48 to 120 atoms): 29 to 2,972 s each on 16 vCPUs (AMD EPYC, Intel Xeon).", "r²SCAN+rVV10 single point of a slab in our DFT code, 2 runs (120 atoms): 209 to 267 s each on 60 vCPUs (AMD EPYC, Intel Xeon).", "r²SCAN+rVV10 single point of a slab in our DFT code, 3 runs (48 to 72 atoms): 14 to 89 s each on 16 vCPUs (AMD EPYC)."]}